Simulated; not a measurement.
{"formula": "Mn4AuS8", "space_group": "F-43m", "property": "electric field gradients and quadrupole couplings", "method": {"name": "r²SCAN", "program": "dft", "known_error": "In our tests on 74 crystals, none a known magnet or with a U, 83 quadrupole couplings lay typically 10% from the measured ones, but small ones can be far off, and in four salts with nearly degenerate d orbitals Fe's Mössbauer splittings were mostly 1.6 to 3 times too large."}, "notes": ["The gradients are for atoms at rest. Vzz is the tensor's principal value of largest size. A coupling is the size of eQVzz/h, for the isotope's tabulated quadrupole moment Q (Stone, IAEA, INDC(NDS)-0833, 2021). A site's number counts its element's sites in the structure's order.", "Spin–orbit coupling is left out, which can move the gradients at and beside Au. In our tests it moved some heavy elements' by next to nothing, and Bi's in Bi₂Se₃ by over half.", "The gradients are those of the magnetic state, whose order, uneven filling of the orbitals or slight distortion can give a site a gradient or an asymmetry that the structure's symmetry forbids. Where it makes a site's atoms differ, the largest is given. An NQR line leaves out the hyperfine field of that order, which would split it.", "The remaining notes are on the crystal's structure and ground state.", "Without a U, r²SCAN can turn an insulating sulfide or selenide with moments into a metal, as r²SCAN did GaV₄S₈ in our tests, though most such metals had no gap in HSE06 either.", "r²SCAN can give a metal moments that are too large, or that the real one lacks, and can choose the wrong order."], "caution": "Some of these results are doubtful; see the notes after them.", "structure": {"cell": {"a": 9.948}, "sites": [["Au", "4a", 0, 0, 0], ["Mn", "16e", 0.3794, 0.3794, 0.3794], ["S", "16e", 0.1387, 0.1387, 0.1387], ["S", "16e", 0.6169, 0.6169, 0.6169]], "relaxed_in": "r²SCAN", "starting_structure": "a guess, made by putting other elements into a known structure and scaling its cell"}, "values": {"sites": {"Au": {"Vzz_1e21_V_per_m2": 0.0}, "Mn": {"Vzz_1e21_V_per_m2": -0.86, "asymmetry": 0.0, "Vzz_axis": "along ⟨111⟩", "isotope": "55Mn", "quadrupole_coupling_size_MHz": 6.86, "highest_NQR_line_MHz": 2.06}, "S1": {"Vzz_1e21_V_per_m2": 2.18, "asymmetry": 0.0, "isotope": "33S", "quadrupole_coupling_size_MHz": 3.66, "highest_NQR_line_MHz": 1.83}, "S2": {"Vzz_1e21_V_per_m2": -1.0, "asymmetry": 0.0, "isotope": "33S", "quadrupole_coupling_size_MHz": 1.68, "highest_NQR_line_MHz": 0.84}}}, "ground_state": {"method": "r²SCAN", "program": "dft", "energy_above_hull_meV_per_atom": 43, "magnetic_order": "ferromagnetic"}, "notes_on_the_results": {"notes": ["Among the atoms of Mn, Vzz lies along 4 different directions.", "By Löwdin's projections, Mn's d orbitals hold 5.36 electrons, and dxy + dx²−y² − (dxz + dyz)/2 − dz² is −0.02, with z along the axis of Vzz. These counts move charge from anions to cations, so they compare only between sites with like neighbours, and to about 0.03 electron. A positive imbalance makes Vzz more positive, but uneven p orbitals, which aren't counted, often outweigh it.", "At S1 and S2, a coarser mesh of k-points may change the gradient by up to a quarter, or by 0.04 × 10²¹ V/m² where it is small."]}, "run_times": {"this_property": ["r²SCAN single point with electric field gradients (13 atoms, 9×9×9 k-mesh, spin-polarised): 31 s on 16 vCPUs (AMD EPYC).", "r²SCAN single point with electric field gradients (13 atoms, 7×7×7 k-mesh, spin-polarised): 54 s on 4 vCPUs (AMD EPYC).", "r²SCAN single point (13 atoms, 8×8×8 k-mesh, spin-polarised): 27 s on 16 vCPUs (AMD EPYC).", "Together these used 19 vCPU-minutes."]}}